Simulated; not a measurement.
{"formula": "MgMn3CrO8", "space_group": "Cm", "property": "electronic permittivity and Born charges", "method": {"name": "HSE06 perturbation theory, with the ions held, on the structure from r²SCAN+U (U = 1.7 eV on Mn and 1 eV on Cr), in its magnetic order", "program": "dft", "known_error": "In our tests of HSE06 on 15 magnetic insulators, beside four in which it gave no value or didn't finish, the electronic permittivity was typically 6% from the measured one, and no crystal's mean error was much over 10%, except in two compounds of Eu, whose values were 20 and 51% too high."}, "notes": ["The indices and the reflectance, at normal incidence, hold well below the gap and above the vibrations, and the polarisability is by Clausius and Mossotti's relation. A single permittivity is a mean over directions, and the single index and the reflectance follow from the mean electronic permittivity. The principal indices are listed lowest first, and the birefringence is their spread.", "Tensors have x along a and y in the plane of a and b, and a Born tensor is that of the atom at its site's listed position, with a row for each direction of the field. An element's sites are numbered in the structure's order.", "The structure's stability wasn't tested in HSE06.", "The remaining notes are on the crystal's structure and ground state.", "In our tests on oxides, the gap in r²SCAN with a U missed measured ones by 0.5 eV on average, and was about as often too wide as too narrow.", "r²SCAN+U can choose the wrong magnetic order, or give one to a crystal that really has none."], "caution": "Some of these results are doubtful; see the notes after them.", "structure": {"cell": {"a": 10.148, "b": 5.749, "c": 5.814, "beta": 123.03}, "sites": [["Mg", "2a", 0, 0, 0], ["Mn", "2a", 0.3842, 0, 0.1288], ["Mn", "4b", 0.1314, 0.2557, 0.6225], ["Cr", "2a", 0.3836, 0, 0.6217], ["O", "2a", 0.1268, 0, 0.838], ["O", "2a", 0.1464, 0, 0.4118], ["O", "2a", 0.6156, 0, 0.8245], ["O", "2a", 0.6452, 0, 0.4271], ["O", "4b", 0.3618, 0.2271, 0.8609], ["O", "4b", 0.4125, 0.2239, 0.3963]], "relaxed_in": "r²SCAN+U (U = 1.7 eV on Mn and 1 eV on Cr)", "starting_structure": "a calculated one from the Materials Project"}, "values": {"electronic_permittivity": 4.83, "refractive_index": 2.2, "principal_refractive_indices": [2.073, 2.167, 2.342], "birefringence": 0.268, "reflectance_below_the_gap": 0.14, "electronic_polarisability_Å3_per_formula_unit": 19.0, "electronic_permittivity_tensor": [[4.51, 0, 0.2], [0, 5.48, 0], [0.2, 0, 4.48]], "born_charges_e": [{"site": "Mg", "mean": 2.19, "tensor": [[2.2, 0, -0.08], [0, 2.02, 0], [-0.18, 0, 2.35]]}, {"site": "Mn1", "mean": 3.19, "tensor": [[1.54, 0, 0.35], [0, 2.49, 0], [-0.3, 0, 5.56]]}, {"site": "Mn2", "mean": 3.84, "tensor": [[3.21, -0.91, 0.66], [-1.07, 5.86, -1.02], [0.94, -0.53, 2.46]]}, {"site": "Cr", "mean": 2.98, "tensor": [[4.89, 0, -1.13], [0, 2.04, 0], [-1.02, 0, 2.0]]}, {"site": "O1", "mean": -2.36, "tensor": [[-1.53, 0, 0.01], [0, -3.53, 0], [0.2, 0, -2.01]]}, {"site": "O2", "mean": -2.26, "tensor": [[-2.24, 0, 0.11], [0, -3.06, 0], [0.09, 0, -1.49]]}, {"site": "O3", "mean": -1.74, "tensor": [[-1.89, 0, 0.06], [0, -2.5, 0], [0.11, 0, -0.82]]}, {"site": "O4", "mean": -1.79, "tensor": [[-0.91, 0, -0.01], [0, -2.99, 0], [-0.07, 0, -1.48]]}, {"site": "O5", "mean": -2.19, "tensor": [[-2.36, 0.42, -0.21], [0.42, -1.78, 0.43], [-0.25, 0.4, -2.43]]}, {"site": "O6", "mean": -1.75, "tensor": [[-1.88, -0.57, -0.11], [-0.47, -1.31, -0.41], [-0.11, -0.42, -2.08]]}]}, "ground_state": {"method": "r²SCAN+U", "program": "dft", "energy_above_hull_meV_per_atom": 47, "magnetic_order": "antiferromagnetic"}, "notes_on_the_results": {"notes": ["Where the gap without exact exchange is narrow or closed, as it is here, HSE06's electronic permittivity can be far off.", "The remaining notes are on the crystal's structure and ground state.", "Learned potentials relaxed some other structures of this formula and put them higher, and DFT didn't calculate them, so one may still be lower."]}, "run_times": {"this_property": ["HSE06 single point (26 atoms, 30 k-points, spin-polarised): 10 min on 16 vCPUs (Intel Xeon).", "HSE06 DFPT permittivity and Born charges with their ground state (26 atoms, 30 k-points, further k-points of its own for the field's response, spin-polarised): 13 min on 32 vCPUs (Intel Xeon).", "Together these used 9.6 vCPU-hours."]}}